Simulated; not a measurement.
{"formula": "Bi3ScO6", "space_group": "R-3", "property": "point defect", "of": {"defect": "interstitial H"}, "method": {"name": "r²SCAN supercell at one k-point, searched from several starting structures in PBEsol, corrected for its size, and set against HSE06's band edges", "program": "VASP 6.6.1, with our DFT code for the band edges and the permittivity, and pydefect 0.10.1 for the correction", "known_error": "Hydrogen's levels were 0.07 eV from measured ones on average in eight semiconductors, though in wide gaps it came out deep where a shallow state is also seen; formation energies were 0.5 eV off for Schottky and Frenkel pairs, nearly all in halides, and a like calculation of neutral oxygen vacancies was 0.8 eV off."}, "notes": ["Charges from +1 to −1 were calculated, in a supercell of 60 atoms whose images lie 10.2 Å apart. There, at one mean-value k-point, away from Γ, VASP relaxed twelve defect structures with PBEsol, and then, with r²SCAN, the best at each charge that the defect held. A relaxation stops, often at its first step in the second functional, once it is predicted to gain under 4 meV more in the first or 8 meV in the second, and that gain is counted. One that runs out of steps may have up to 50 meV left. The size correction (after Kumagai and Oba) uses a static permittivity of 19 to 36 by axis.", "Only its likeliest places were calculated, so a lower one may have been missed. Only the nearest neighbours are listed, so longer bonds may be left out. In such a compound of Bi, HSE06's gap may be too wide as well as too narrow, and the levels' depths err with it. The edges' error also passes into the formation energies of charged states, and of those with a shallow or localised carrier.", "The remaining notes are on the crystal's structure and ground state.", "With spin–orbit coupling a gap in r²SCAN is usually too narrow, so it needn't be nearer the real one than the gap without."], "values": {"host_band_gap_eV": 3.46, "stable_charges": [1, -1], "transition_levels": [{"charges": "+1/-1", "above_valence_band_eV": 2.5, "below_conduction_band_eV": 0.96}], "formation_energy_with_fermi_level_at_valence_band_top_eV": {"+1": -1.16, "-1": 3.84}, "formation_energy_with_fermi_level_in_mid_gap_eV": 0.57, "growth_for_these_energies": {"favours_the_defect": "most", "chemical_potentials_from_elements_at_0_K_eV": {"H": -0.71}, "in_equilibrium_with": ["H₂ gas at 1000 K and 1 bar"]}}, "structure": {"cell": {"a": 10.219, "c": 10.647}, "sites": [["Bi", "18f", 0.0488, 0.2577, 0.2023], ["Sc", "3a", 0, 0, 0], ["Sc", "3b", 0, 0, 0.5], ["O", "18f", 0.0213, 0.1723, 0.8767], ["O", "18f", 0.0533, 0.1965, 0.3928]], "relaxed_in": "r²SCAN", "starting_structure": "a calculated one from the Alexandria database"}, "ground_state": {"method": "r²SCAN", "program": "our DFT code", "energy_above_hull_meV_per_atom": 59, "magnetic_order": "none"}, "notes_on_the_results": {"notes": ["Aligned by the mean electrostatic potential, HSE06's valence-band top lies 0.45 eV below r²SCAN's, and its conduction-band bottom 0.22 eV above r²SCAN's, whose gap is 2.79 eV with the supercell's settings. These values leave out spin–orbit coupling, which narrows the ground state's gap by 0.24 eV. Unless it is said below, a deep level stays put while those edges move, so its depth changes by that edge's shift.", "The level (+1/−1) takes more than one electron at once (negative U), and there the charge 0 lies 0.40 eV higher with its electron self-trapped (and its self-interaction taken out).", "At a charge of +1, it has 1 O at 0.99 Å. At a charge of −1, it has 1 Bi at 1.88 Å.", "The following capture's numbers are only for information, and aren't settled, since one of its two states is never stable. At a charge of 0 the defect can capture a hole from the valence-band top, which frees 2.90 eV. The atoms then move, by 7.8 amu^½ Å in mass-weighted distance, and give 1.39 eV to phonons, so the emission peaks at 1.51 eV. Of that relaxation, 0.30 eV is the correction for the cell's size, mostly for the ions' polarisation beyond it. The motion and its forces are only those within the cell. By the forces that set off that motion, the phonons' mean energy is 32 meV, and so the Huang–Rhys factor is 43. That makes the band 0.50 eV wide at half its height in the cold, and 0.67 eV at 300 K. The two states' parabolas cross 0.41 eV up, which is the classical barrier to capture without light. Any error in HSE06's gap passes into these energies. This capture is at the level (+1/0), 2.90 eV above the valence-band top and 0.56 eV below the conduction-band bottom. That isn't among the levels above, since the state at a charge of 0 misses being stable by 0.40 eV where it comes nearest. In that state the electron traps itself. 55% of its orbital is on one Bi. The Bi's 6 bonds to O, of 2.23 to 2.62 Å, change by between −0.18 and +0.68 Å. The Bi moves 0.51 Å relative to those neighbours.", "With the Fermi level at the valence-band top, the formation energy is 1.74 eV at a charge of 0. By these runs that charge is never stable.", "H₂ is taken as no richer than at 1000 K and 1 bar, and all else is at 0 K. Steam and hydrogen's other gaseous compounds are counted only as solids at 0 K, so in a crystal that hydrogen reduces easily the true formation energy is higher. With the Fermi level less than 1.16 eV above the valence-band top its energy is below zero, so it would form until it had pushed the Fermi level back.", "The remaining notes are on the crystal's structure and ground state.", "Without spin–orbit coupling, a wide gap in r²SCAN of an oxide of Bi is typically within about 10% of the measured edge of absorption."]}, "run_times": {"this_property": ["Our DFT code, r²SCAN single point (20 atoms, 54 k-points): 15 s on 4 vCPUs (Intel Xeon 6975P-C).", "Our DFT code, HSE06 single point with band energies (20 atoms, 54 k-points, bands at 1 k-point): 1.8 min on 16 vCPUs (AMD EPYC).", "Our DFT code, r²SCAN single point with band energies (20 atoms, 81 k-points, bands at 4 k-points): 17 s on 4 vCPUs (AMD EPYC).", "Our DFT code, r²SCAN DFPT Γ-point phonons, permittivity and Born charges with their ground state (20 atoms, 54 k-points, further k-points of its own for the field's response): 67 s on 16 vCPUs (AMD EPYC).", "pydefect, finite-size charge corrections, 19 runs: 2 to 4 s each on 4 vCPUs (AMD EPYC), summing to 56 s.", "Its runs, timed or not, include those on the perfect crystal, and any on an element, but not those behind its hull of competing phases."]}}